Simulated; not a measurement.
{"material": "amorphous Ge₁₄Te₄₆Se₄₀", "nominal_atomic_percent": {"Ge": 14.0, "Se": 40.0, "Te": 46.0}, "how_its_cells_were_made": "A learned potential (a NEP) cooled 6 melts of about 100 atoms (starting temperature 1200 K) at 0.7 K/ps, under 0.3 GPa, and another, PET-MAD, annealed them. VASP, in r²SCAN+rVV10 without spin, then relaxed each glass's atoms and volume at 0 K. The melts were cooled under a load, which was chosen to bring six trial glasses near their measured densities. So fast a quench leaves more disorder than a real glass has, and the composition may really crystallise or unmix.", "cells": 6, "density": {"method": "The volume that VASP's r²SCAN+rVV10 gave after the learned potential's quench.", "known_error": "It was about 4% under the measured density in 32 chalcogenide glasses and films.", "g_per_cm3": 5.03}, "thermal_conductivity": {"method": "Calculated by the harmonic theory of Allen and Feldman, in r²SCAN+rVV10 without spin, by our plane-wave PAW DFT code. That relaxed each cell's atoms again at its volume, to 0.003 eV/Å, and found its force constants by perturbation theory, at 300 eV and Γ. They were interpolated to 4×4×4 wavevectors, with the long-ranged forces of the Born charges. Those forces are left out in cells 1, 2 and 3, where the filled and empty levels at that k-point, which may be a defect's, lie within 0.5 eV, and the levels there are smeared by 0.05 eV. A mode's diffusivity sums its couplings to the others by the heat flux, and we gave that sum's delta function a Gaussian's standard deviation of 0.3 to 0.31 meV, which is four spacings of the lower half of the modes. The modes have Bose–Einstein statistics, and the structure is frozen at every temperature. Anharmonicity, the long free paths of sound waves, any electrons' heat and a film's interfaces are left out.", "known_error": "It usually reads low, and it failed its check on changes. For about 35 chalcogenide glasses and films at room temperature, it gave a median of about 0.75 of the measured value, and 0.6 to 1.15 for eight in ten. Most bulk selenides read about 0.7, as did Ge₂Sb₂Te₅, the best-measured film, while one laboratory's films and two Te-rich glasses mostly read high. It followed the changes among bulk Ge–Ga–Se glasses, but among like tellurides it did worse than assuming none. Other temperatures are unchecked, and many such glasses soften or crystallise below 600 K.", "numerical_tests": "In tests on about ten chalcogenide cells, another k-point moved the value at 300 K by up to 4%, and the recommended 500 eV by about 1% at most. Leaving out the Born charges' forces lowered it by 2 to 6%. VASP's force constants, with our own sum, gave 7% more in one cell. Twice the atoms moved GeSe₂'s by −1 ± 3%.", "cautions": ["Some of these results are doubtful; see the notes after them."], "at_300_k_w_per_m_k": 0.128, "its_standard_error_over_the_cells": 0.002, "by_cell_at_300_k_w_per_m_k": {"1": 0.128, "2": 0.124, "3": 0.125, "4": 0.132, "5": 0.134, "6": 0.128}, "thermal_diffusivity_at_300_k_mm2_per_s": 0.107, "by_temperature_w_per_m_k": {"100 K": 0.121, "150 K": 0.125, "200 K": 0.127, "250 K": 0.128, "300 K": 0.128, "400 K": 0.129, "500 K": 0.129, "600 K": 0.129}, "notes_on_the_results": {"cautions": ["In cells 1, 2, 4 and 6, some interpolated modes away from Γ are imaginary, and are left out."]}}, "minimum_thermal_conductivity": {"method": "Cahill and Pohl's formula, for comparison, with the speeds of sound from Voigt's averages of VASP's r²SCAN+rVV10 elastic constants. For those a learned potential proposed how the ions follow a strain.", "known_error": "It reads high. For about 35 chalcogenides, the value at 300 K was a median 1.3 times the measured one, and 1.1 to 2.1 for eight in ten. Such cells' Young's moduli average about 14% under the measured ones, so the speeds are probably a little low.", "longitudinal_and_transverse_speeds_km_per_s": [2.12, 1.13], "at_300_k_w_per_m_k": 0.23, "at_high_temperature_w_per_m_k": 0.24}, "thermodynamics": {"method": "Our harmonic sums over the same r²SCAN+rVV10 modes of our DFT code, at constant volume.", "known_error": "They weren't checked against measurements. They leave out anharmonicity, expansion, the glass transition and the configurational entropy.", "heat_capacity_j_per_g_k": {"100 K": 0.19, "150 K": 0.216, "200 K": 0.229, "250 K": 0.235, "300 K": 0.239, "400 K": 0.243, "500 K": 0.245, "600 K": 0.246}, "vibrational_entropy_at_300_k_j_per_k_and_mole_of_atoms": 46.0, "zero_point_energy_mev_per_atom": 22.1}, "vibrations": {"method": "Our sums over the same harmonic r²SCAN+rVV10 modes and Allen–Feldman diffusivities of our DFT code, with the cells pooled. A participation ratio is 1 where all atoms share a mode's energy equally.", "known_error": "They weren't checked against measurements. In four cells of various glasses, VASP's wavenumbers agreed within about 5 cm⁻¹ (root mean square). So small a cell describes the lowest band poorly, and overstates a localised mode's participation ratio.", "columns": ["per cent of the modes", "their mean diffusivity in mm²/s", "per cent of the conductivity at 300 K", "their mean participation ratio at Γ", "per cent of the infrared intensity at Γ, by the Born charges of cells 4, 5 and 6"], "by_wavenumber_per_cm": {"0 to 20": [3.8, 0.425, 15.8, 0.39, 1.1], "20 to 40": [11.1, 0.252, 27.2, 0.45, 3.7], "40 to 60": [13.6, 0.179, 23.5, 0.45, 6.4], "60 to 80": [13.5, 0.127, 16.6, 0.42, 6.6], "80 to 100": [11.5, 0.081, 8.9, 0.35, 8.1], "100 to 120": [6.9, 0.047, 3.1, 0.24, 6.6], "120 to 140": [4.6, 0.024, 1.1, 0.14, 7.1], "140 to 160": [5.3, 0.022, 1.1, 0.1, 7.8], "160 to 180": [5.9, 0.015, 0.8, 0.1, 5.7], "180 to 200": [5.2, 0.011, 0.5, 0.08, 6.8], "200 to 220": [3.9, 0.006, 0.2, 0.05, 3.6], "220 to 240": [2.7, 0.003, 0.1, 0.05, 5.3], "240 to 260": [3.3, 0.009, 0.2, 0.08, 11.0], "260 to 280": [3.9, 0.016, 0.5, 0.1, 10.2], "280 to 300": [3.3, 0.01, 0.3, 0.08, 6.6], "300 to 320": [1.3, 0.006, 0.1, 0.07, 3.4], "320 to 340": [0.1, 0.0, 0.0, 0.04, 0.1]}}, "dielectric_response": {"method": "Perturbation theory in r²SCAN+rVV10 by our DFT code, on one shifted k-point, with the ions' part from the harmonic modes at Γ. One soft mode can dominate that part in a cell, so these are medians over cells 4, 5 and 6.", "known_error": "These weren't checked against measurements, and defect levels in a quenched cell's gap can inflate them. In 99 chalcogenide cells the electronic constant was a median 6% above that of a method in VASP, and the static one 9%. In cells 4, 5 and 6, the program warned that the k-points may be too few for this response.", "electronic_dielectric_constant": 12.7, "static_dielectric_constant": 34.9, "mean_born_charges_e": {"Ge": 2.56, "Se": -1.29, "Te": 0.34}}, "run_times": ["r²SCAN+rVV10 relaxation, perturbation theory and Allen–Feldman sums in our DFT code, 3 runs (100 atoms): 2,861 to 3,150 s each on 16 vCPUs (AMD EPYC).", "r²SCAN+rVV10 relaxation, perturbation theory with a field and Allen–Feldman sums in our DFT code, 3 runs (100 atoms): 3,124 to 3,410 s each on 16 vCPUs (AMD EPYC)."]}